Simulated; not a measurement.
{"formula": "Zn3FeO4", "space_group": "Amm2", "property": "band gap", "method": {"name": "HSE06, without phonons or spin–orbit coupling", "program": "dft", "known_error": "In our tests on 44 magnetic insulators of 3d metals, HSE06 missed the measured gap, mostly an edge of absorption, by 0.7 eV on average, and was usually too wide."}, "notes": ["Whether the gap is direct is judged in the zone of the magnetic cell, which is twice as large as the crystal's primitive cell and folds its bands.", "HSE06 can hold up moments and open a false gap in a compound that is really a metal, as many with one d electron or a mixed valence are.", "The remaining notes are on the crystal's structure and ground state.", "r²SCAN+U can choose the wrong magnetic order, or give one to a crystal that really has none."], "caution": "The crystal's structure or ground state is in some doubt; see the notes after the results.", "structure": {"cell": {"a": 3.194, "b": 6.396, "c": 9.383}, "sites": [["Zn", "2a", 0, 0, 0], ["Zn", "4e", 0.5, 0.2541, 0.246], ["Fe", "2a", 0, 0, 0.4916], ["O", "2b", 0.5, 0, 0.3626], ["O", "2b", 0.5, 0, 0.8745], ["O", "4d", 0, 0.251, 0.1234]], "relaxed_in": "r²SCAN+U (U = 2.5 eV on Fe)", "starting_structure": "a calculated one from the Alexandria database"}, "values": {"band_gap_eV": 0.56, "gap_type": "direct", "least_direct_gap_eV": 0.56, "sizes_of_the_largest_moments_within_atomic_spheres_μB": {"Fe": 3.3}}, "ground_state": {"method": "r²SCAN+U", "program": "dft", "energy_above_hull_meV_per_atom": 35, "band_gap_eV": 0.0, "magnetic_order": "antiferromagnetic"}, "notes_on_the_results": {"notes": ["The structure was relaxed as a metal's, since r²SCAN+U leaves it no gap.", "The remaining notes are on the crystal's structure and ground state.", "The lowest calculated mixture of competing phases rests on the fitted energy of Fe, with which that metal's compounds are usually off by 0.1 eV for each of its atoms, and seldom by over 0.3. Alloys and other metal-rich compounds of Fe are left out in r²SCAN+U, and one of them might lower the mixture.", "The crystal comes out as a metal with its U, which suits insulators: a U favours moments, and an order of charges or orbitals that would open a gap can be missed."]}, "run_times": {"this_property": ["HSE06 single point with band energies, 3 runs (16 atoms, 105 k-points, spin-polarised): from 92 s (bands at 6 k-points) to 1.8 min (bands at 5 k-points) on 16 vCPUs (Intel Xeon), summing to 5.1 min.", "PBEsol+U single point, 2 runs (16 atoms, 3×3×3 k-mesh, spin-polarised): 6 to 10 s each on 4 vCPUs (Intel Xeon).", "PBEsol+U search for the lowest filling of the orbitals (16 atoms, 3×3×3 k-mesh, spin-polarised, light settings): 31 s on 4 vCPUs (Intel Xeon).", "Together these used 84 vCPU-minutes."]}}